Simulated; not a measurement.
{"what": "The passage of one V atom through monolayer 1H-MoS₂ with Re in place of one Mo.", "series": ["Metals through monolayer 1H-MoS₂ with Re in place of one Mo (the metal changes)", "V through openings in monolayer 1H-MoS₂ (the opening changes)"], "method": "Plane-wave PAW DFT in our DFT code, with a smooth cutoff about 450 eV, Gaussian smearing of 0.01 eV, a dipole correction and a search for lower electronic states at each minimum and top. Structures, and every value that names no other method, are from r²SCAN+rVV10 on Γ alone, at its own lattice constant. The values of HSE06+rVV10, rev-vdW-DF2, RPBE are single points at those structures, and not their own minima or saddles. HSE06's rVV10 has our DFT code's own fitted damping. RPBE has no dispersion. Each value under energies includes the change that r²SCAN+rVV10 gave on a Γ-centred 3×3 k-mesh. The periodic cell is neutral, with one guest, and the sheet free-standing, with no substrate, metal film or field. Energies are static, with no zero-point or thermal terms, and with collinear spin and no spin–orbit coupling.", "search": "The learned potential PET-MAD-S 1.6 proposed the structures: it dropped the atom on up to ten spots of each face (or of one, where they're alike) and put it at 16 random places in the sheet, all within 2.4 Å of the defect's middle, and relaxed 12 ways through, of which 3 had their minima relaxed in DFT. The minima and tops given here were then relaxed in r²SCAN+rVV10, with every atom free and the cell fixed, the tops by a climbing elastic band. The atom was also dropped into the widest channel in r²SCAN+rVV10 itself. The path is the lowest over all those hops, which may be joined through copies by symmetry. Hops that looked far lower than the highest weren't climbed. No path was tried on which the atom stays behind in place of one of the sheet's, so a lower route may exist.", "lab_check": "The barriers are unchecked, as we found no measured one for a metal's passage through a known opening. Against related measurements, mostly on supported sheets or bulk crystals, r²SCAN+rVV10 missed two of our marks. Taking a top under the free atom's energy plus 0.3 eV as passable, it gave 4 of 5 reported outcomes (3 of them inferred with DFT's help), but not the only one that was blocked, Au at bilayer silica. For K on graphene it gave a binding 46% (0.46 eV) stronger, and a height just over 7% lower, than those on graphite, against marks of 25% and 7%. It met our marks on 6 bond lengths in graphene's holes (1.2% off on average; 4 are EXAFS fits of N-doped carbon powders) and on adatoms' sites and magnetism (5 of 6 right, but not Co's site).", "known_errors": "The search can miss a lower path or minimum. A second one, with other random starts and twice the effort, moved 5 of 58 random cases' barriers by over 0.1 eV: one down by 0.4 eV (53%), and four up by 8 to 14%. Another learned potential led DFT to a barrier over 0.1 eV lower in 2 of 27 (by 4 to 5%), and to such a deeper minimum in 1 of 28 (by 7% of its binding). Cells about twice as large moved 10 barriers by 0.05 eV on average (1.5% of their mean, but 45% of the smallest), and their binding energies by up to 7%, though the cases that depend most on the k-mesh weren't among them. In 4 cases VASP, on the same structures, differed by up to 0.02 eV in the barrier (at most 8%) and up to 0.13 eV in the binding energy (29% of that one).", "definitions": "A minimum counts if the guest has pulled none of the sheet's atoms from its place and lies within 3.2 Å of the defect's axis, or else only where no other was found. A landing is the lowest such one that an atom dropped from that side relaxed into, which can lie within the sheet, or at which the proposed paths stopped at over 2.1 Å from the middle on that side, if the way from there has the same top. A barrier is the path's top over that landing, so it leaves out the energy to get away again afterwards. The binding energy is the free atom's and the empty sheet's, less that of the deepest minimum that counts, which needn't lie on the path. A height is over the sheet's middle plane, as that lies about the atom. The solid metal is bcc V.", "empty_sheet": {"cell": "Mo26S54Re1", "unstrained_lattice_constant_A": 3.172, "faces_are_alike": true, "widest_straight_channel_radius_to_the_nuclei_A": 1.83, "cell_moment_muB": {"r²SCAN+rVV10": 1.0, "HSE06+rVV10": 1.0, "rev-vdW-DF2": 1.0, "RPBE": 1.0}, "about_the_moments": "On the finer k-mesh r²SCAN+rVV10 gives the cell 0.78 μB, so these moments, and the splitting of any levels, come partly from the coarser one.", "highest_filled_and_lowest_empty_level_from_the_upper_vacuum_eV": {"r²SCAN+rVV10": [-4.59, -4.41], "HSE06+rVV10": [-4.72, -4.29]}, "about": "This is the lowest form that was found from starts near the plain cut. One whose atoms have hopped to other sites could be lower.", "largest_move_as_the_opening_relaxed_A": 0.03}, "free_atom_moment_muB": {"r²SCAN+rVV10": 5.0, "HSE06+rVV10": 5.0, "rev-vdW-DF2": 5.0, "RPBE": 5.0}, "outcome": "A trap lies on the path, out of which the atom has to climb about 2.0 eV in r²SCAN+rVV10, more than the barrier from above. In r²SCAN+rVV10 the cell's moment is 4 μB at the upper landing and 0 at the top, so the barrier assumes that the spin changes freely on the way.", "energies": {"barrier_from_above_eV": {"r²SCAN+rVV10": 1.18, "HSE06+rVV10": 1.09, "rev-vdW-DF2": 0.8, "RPBE": 1.22}, "binding_energy_eV": {"r²SCAN+rVV10": 3.31, "HSE06+rVV10": 2.54, "rev-vdW-DF2": 3.9, "RPBE": 3.08}, "top_over_the_free_atom_eV": {"r²SCAN+rVV10": -1.43, "HSE06+rVV10": -1.11, "rev-vdW-DF2": -2.1, "RPBE": -1.03}, "top_over_the_deepest_minimum_eV": {"r²SCAN+rVV10": 1.88, "HSE06+rVV10": 1.43, "rev-vdW-DF2": 1.8, "RPBE": 2.05}, "deepest_minimum_over_the_solid_metal_eV": {"r²SCAN+rVV10": 1.6}, "top_over_the_solid_metal_eV": {"r²SCAN+rVV10": 3.48}, "deepest_minimum_over_an_adatom_on_the_perfect_sheet_eV": {"r²SCAN+rVV10": -0.87, "HSE06+rVV10": -0.53, "rev-vdW-DF2": -1.24, "RPBE": -1.06}, "top_over_an_adatom_on_the_perfect_sheet_eV": {"r²SCAN+rVV10": 1.01, "HSE06+rVV10": 0.9, "rev-vdW-DF2": 0.56, "RPBE": 0.99}}, "landing_from_above": {"nearest_neighbours_A": {"S": [2.26, 2.27, 2.27], "Re": [2.77]}, "guest_hirshfeld_moment_muB": 2.92, "guest_bader_charge_e": 1.09, "largest_move_of_a_sheet_atom_A": 0.21, "cell_moment_muB": {"r²SCAN+rVV10": 4.0, "HSE06+rVV10": 4.0, "rev-vdW-DF2": 4.0, "RPBE": 4.0}, "highest_filled_and_lowest_empty_level_from_the_upper_vacuum_eV": {"r²SCAN+rVV10": [-4.37, -3.98], "HSE06+rVV10": [-4.62, -3.88]}}, "top_of_the_path": {"nearest_neighbours_A": {"Re": [2.26], "Mo": [2.33, 2.35], "S": [2.34, 2.34, 2.37, 2.37, 2.45, 2.45]}, "guest_hirshfeld_moment_muB": 0.0, "guest_bader_charge_e": 1.2, "sheet_bonds_opened": ["Mo–Re from 3.18 to 3.87 Å", "Mo–Re from 3.18 to 4.19 Å", "Re–S from 2.38 to 2.98 Å", "Re–S from 2.38 to 2.98 Å"], "largest_move_of_a_sheet_atom_A": 0.61, "cell_moment_muB": {"r²SCAN+rVV10": 0.0, "HSE06+rVV10": 0.0, "rev-vdW-DF2": 0.0, "RPBE": 0.0}, "highest_filled_and_lowest_empty_level_from_the_upper_vacuum_eV": {"r²SCAN+rVV10": [-5.11, -4.63], "HSE06+rVV10": [-5.44, -4.49]}, "energy_of_bending_the_sheet_alone_eV": 4.81}, "lower_minimum_with_an_atom_of_the_sheet_out_of_its_place": {"under_the_deepest_that_counts_eV": 0.11, "from_the_axis_A": 1.58, "nearest_neighbours_A": {"S": [2.04, 2.46, 2.48], "Re": [2.58], "Mo": [2.58, 3.08]}, "sheet_bonds_opened": ["Re–S from 2.38 to 4.30 Å", "Mo–S from 2.41 to 4.26 Å", "Mo–S from 2.41 to 3.89 Å"]}, "structures": {"about": "Cartesian positions in Å, from r²SCAN+rVV10, of the guest and of 24 of the sheet's atoms about its way.", "cell": [[14.276, 8.242, 0.0], [-14.276, 8.242, 0.0], [0.0, 0.0, 17.0]], "empty": ["Mo 3.18 0.01 0.00", "Mo -4.76 2.75 0.00", "S -3.18 1.84 1.56", "S -3.18 1.84 -1.56", "Re 0.00 0.00 0.00", "S 1.57 -0.91 1.54", "S 1.57 -0.91 -1.54", "Mo -1.60 2.75 0.00", "S 0.00 1.81 1.54", "S 0.00 1.81 -1.54", "S -1.59 4.58 1.56", "S -1.59 4.58 -1.56", "Mo 1.60 2.75 0.00", "S 3.18 1.84 1.56", "S 3.18 1.84 -1.56", "Mo -1.58 -2.76 0.00", "S 0.00 -3.67 1.56", "S 0.00 -3.67 -1.56", "Mo 1.58 -2.76 0.00", "S -4.76 -0.91 1.56", "S -4.76 -0.91 -1.56", "Mo -3.18 0.01 0.00", "S -1.57 -0.91 1.54", "S -1.57 -0.91 -1.54"], "landing_from_above": ["V 0.03 -0.02 2.83", "Mo 3.20 0.00 0.02", "Mo -4.78 2.76 -0.01", "S -3.23 1.86 1.57", "S -3.20 1.85 -1.56", "Re 0.10 -0.06 0.06", "S 1.71 -0.99 1.67", "S 1.60 -0.92 -1.51", "Mo -1.66 2.77 0.01", "S -0.02 1.92 1.66", "S -0.03 1.76 -1.45", "S -1.61 4.60 1.56", "S -1.59 4.57 -1.57", "Mo 1.60 2.74 0.02", "S 3.20 1.84 1.57", "S 3.17 1.82 -1.54", "Mo -1.57 -2.76 0.02", "S 0.01 -3.69 1.57", "S 0.00 -3.65 -1.54", "Mo 1.60 -2.77 0.02", "S -4.79 -0.91 1.56", "S -4.75 -0.91 -1.57", "Mo -3.23 0.06 0.01", "S -1.67 -0.94 1.66", "S -1.54 -0.86 -1.45"], "top_of_the_path": ["V -1.48 0.80 0.00", "Mo 3.34 -0.04 0.00", "Mo -4.77 2.75 0.00", "S -3.15 1.78 1.50", "S -3.15 1.78 -1.50", "Re 0.61 -0.07 0.00", "S 1.81 -1.00 1.67", "S 1.81 -1.00 -1.67", "Mo -1.57 3.13 0.00", "S 0.02 1.84 1.51", "S 0.02 1.84 -1.51", "S -1.58 4.76 1.65", "S -1.58 4.76 -1.65", "Mo 1.65 2.77 0.00", "S 3.23 1.82 1.56", "S 3.23 1.82 -1.56", "Mo -1.63 -2.77 0.00", "S -0.01 -3.61 1.55", "S -0.01 -3.61 -1.55", "Mo 1.66 -2.74 0.00", "S -5.01 -1.04 1.65", "S -5.01 -1.04 -1.65", "Mo -3.58 -0.24 0.00", "S -1.79 -0.93 1.55", "S -1.79 -0.93 -1.55"]}, "run_times": ["relaxation with r²SCAN+rVV10 in our DFT code (3 atoms): 6 s on 8 vCPUs (AMD EPYC).", "starting structures, relaxed by the learned potential PET-MAD-S 1.6 (81 atoms): 41 s on 4 vCPUs (AMD EPYC).", "r²SCAN+rVV10 relaxations in our DFT code, with searches for lower electronic states, 22 runs (81 to 82 atoms): 72 to 2,390 s each on 16 vCPUs (AMD EPYC, Intel Xeon).", "a search for resting places and paths, by the learned potential PET-MAD-S 1.6 (82 atoms): 2,325 s on 8 vCPUs (AMD EPYC).", "r²SCAN+rVV10 climbing elastic band in our DFT code, with a search for lower electronic states at its top, 17 runs (82 atoms): 181 to 5,324 s each on 16 vCPUs (AMD EPYC, Intel Xeon).", "single points in our DFT code, with searches for lower electronic states, by r²SCAN+rVV10, rev-vdW-DF2, RPBE, 5 runs (1 to 82 atoms): 73 to 1,056 s each on 16 vCPUs (AMD EPYC, AMD EPYC 9755).", "HSE06+rVV10 single point in our DFT code, started from r²SCAN+rVV10's, with searches for lower electronic states, 3 runs (82 atoms): 48 to 59 s each on one H100.", "single points in our DFT code, with searches for lower electronic states, by r²SCAN+rVV10 (81 atoms): 251 s on 16 vCPUs (AMD EPYC 9755).", "HSE06+rVV10 single point in our DFT code, started from r²SCAN+rVV10's, with searches for lower electronic states, 2 runs (1 to 81 atoms): 24 to 29 s each on one H200.", "r²SCAN+rVV10 relaxation of the solid metal in our DFT code (1 atoms): 11 s on 8 vCPUs (AMD EPYC)."]}